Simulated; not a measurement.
{"formula": "Pd9Cu2Sb", "space_group": "P4/mmm", "property": "Bader charges", "method": {"name": "r²SCAN, with Bader's analysis of the density", "program": "our DFT code", "known_error": "In our tests on over 100 crystals, our DFT code's and VASP's mean charges of an element differed by 0.01 e in the median, and by about 0.3 e at most, in perchlorates, where our DFT code's match a calculation with all the electrons."}, "notes": ["Sites are numbered by element in the order of the structure's list, and are given only where an element's atoms differ by 0.05 e or more.", "A Bader charge is not an oxidation state: in a salt it's usually smaller, and in an alloy it also counts how the atoms share the space.", "Our own script averages the atoms' charges, and gives any maximum of the density on a bond between two like atoms of a non-metal or metalloid to those atoms.", "Electrons between the atoms, as in an electride, count as an atom's unless the density has a maximum there.", "The values leave out spin–orbit coupling."], "structure": {"cell": {"a": 3.979, "c": 11.25}, "sites": [["Pd", "1a", 0, 0, 0], ["Pd", "2e", 0, 0.5, 0.5], ["Pd", "2g", 0, 0, 0.3386], ["Pd", "4i", 0, 0.5, 0.1755], ["Cu", "2h", 0.5, 0.5, 0.3409], ["Sb", "1c", 0.5, 0.5, 0]], "relaxed_in": "r²SCAN", "starting_structure": "a calculated one from the Alexandria database"}, "values": {"mean_charges_e": {"Pd": -0.15, "Cu": 0.3, "Sb": 0.71}, "charges_of_unlike_sites_e": {"Pd1": -0.22, "Pd2": -0.12, "Pd3": -0.1, "Pd4": -0.17}, "mean_basin_volumes_Å3": {"Pd": 15.4, "Cu": 11.4, "Sb": 16.4}}, "ground_state": {"method": "r²SCAN", "program": "our DFT code", "energy_above_hull_meV_per_atom": 38, "magnetic_order": "none"}, "run_times": {"this_property": ["Our DFT code, r²SCAN single point with Bader charges (12 atoms, 486 k-points): 57 s on 4 vCPUs (Intel Xeon)."]}}